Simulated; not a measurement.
{"formula": "CuZn4", "space_group": "Cm", "property": "plasma frequency and Fermi velocity", "method": {"name": "r²SCAN", "program": "The DFT code and BoltzTraP2 26.3.1", "known_error": "In our tests on 28 metals, its plasma frequencies missed the measured ones by 13% in the median and were mostly too high, most of all in the magnets Fe and FeSn, at 1.7 and 2.6 times the measured."}, "notes": ["BoltzTraP2 interpolated the bands from 757 irreducible k-points. The sums over the Fermi surface are at 300 K, without spin–orbit coupling. The plasma frequency is Drude's, unscreened. All electrons are taken to have one mean free path λ, which isn't calculated. Correlations that make electrons heavier are left out.", "The remaining notes are on the crystal's structure and ground state.", "Another structure of this formula, one from Alexandria in space group I4/m, lies 6 meV per atom below the crystal."], "structure": {"cell": {"a": 8.58, "b": 4.08, "c": 5.021, "beta": 125.15}, "sites": [["Cu", "2a", 0, 0, 0], ["Zn", "2a", 0.0308, 0, 0.5249], ["Zn", "2a", 0.3269, 0, 0.1007], ["Zn", "2a", 0.3811, 0, 0.6542], ["Zn", "2a", 0.6789, 0, 0.33]], "relaxed_in": "r²SCAN", "starting_structure": "a calculated one from the Alexandria database"}, "values": {"plasma_frequency_eV": 7.43, "rms_fermi_velocity_1e5_m_per_s": 11.7, "resistivity_times_mean_free_path_1e-16_ohm_m2": 11.0, "lowest_plasma_frequency_eV": 6.38, "highest_plasma_frequency_eV": 8.42, "resistivity_times_mean_free_path_along_best_axis_1e-16_ohm_m2": 8.76, "resistivity_times_mean_free_path_along_worst_axis_1e-16_ohm_m2": 14.3}, "ground_state": {"method": "r²SCAN", "program": "dft", "energy_above_hull_meV_per_atom": 52, "magnetic_order": "none"}, "notes_on_the_results": {"notes": ["The plasma frequency is 8.42 eV along b, 7.33 at 8° from [10−1] and 6.38 at 26° from [101], with a root mean square of 7.43. On their own k-mesh, these sums have 0.22 states per eV and atom at the Fermi level.", "The resistivity times λ is 8.76 × 10⁻¹⁶ Ω m² along b, 11.4 along [10−1] and 14.3 at 21° from the normal to the ab plane, with a harmonic mean of 11.0."]}, "run_times": {"this_property": ["r²SCAN single point with band energies, 2 runs (5 atoms, 600 k-points): 21 s (bands at 296 k-points) and 21 s (bands at 320 k-points) on 4 vCPUs (Intel Xeon).", "r²SCAN single point with band energies (5 atoms, 600 k-points, bands at 757 k-points): 13 s on 16 vCPUs (Intel Xeon).", "BoltzTraP2, band interpolation and Boltzmann transport, 2 runs (5 atoms, 4 bands): 6 s (296 irreducible k-points) and 6 s (757 irreducible k-points) on 4 vCPUs (AMD EPYC).", "Together these used 7.1 vCPU-minutes."]}}